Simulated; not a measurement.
{"formula": "NaHSO4·H2O", "space_group": "Cc", "property": "elastic stiffness", "method": {"name": "r²SCAN, from the stresses under strains of about 1% with the atoms relaxed, at 0 K", "program": "dft", "known_error": "In our tests of r²SCAN on semiconductors and insulators without moments, the bulk modulus was typically 6% from the measured one (167 crystals), and the shear modulus 4%, mostly too high (57)."}, "notes": ["The constants are the independent ones, in Voigt's notation, with x along a and y in the plane of a and b.", "The first three moduli are a polycrystal's, as Hill's means of Reuss's and Voigt's bounds, and they give the sound speeds and the Debye temperature. The hydrostatic bulk modulus is a single crystal's, in the limit of zero pressure. The minimum conductivity is Cahill's estimate of what vibrations alone would carry in the same solid fully disordered, at high temperature, and isn't the crystal's.", "An elastically stable crystal can still have unstable vibrations.", "The remaining notes are on the crystal's structure and ground state.", "The gap in r²SCAN is typically 20 to 30% too narrow, by our tests."], "structure": {"cell": {"a": 7.78, "b": 7.724, "c": 7.972, "beta": 117.27}, "sites": [["Na", "4a", 0, 0.0269, 0], ["H", "4a", 0.0531, 0.2599, 0.2955], ["H", "4a", 0.342, 0.3016, 0.7125], ["H", "4a", 0.3827, 0.0402, 0.4963], ["S", "4a", 0.0174, 0.3818, 0.7487], ["O", "4a", 0.0895, 0.2417, 0.6767], ["O", "4a", 0.1592, 0.4815, 0.3383], ["O", "4a", 0.3399, 0.0321, 0.0749], ["O", "4a", 0.4291, 0.1797, 0.3651], ["O", "4a", 0.4729, 0.3433, 0.7513]], "relaxed_in": "r²SCAN", "starting_structure": "a measured one from the Crystallography Open Database"}, "values": {"bulk_modulus_GPa": 28.4, "shear_modulus_GPa": 13.7, "young_modulus_GPa": 35.5, "poisson_ratio": 0.29, "elastically_stable": true, "elastic_constants_GPa": {"C11": 52.6, "C12": 21.0, "C13": 16.5, "C22": 57.2, "C23": 19.3, "C33": 38.8, "C44": 15.3, "C55": 15.1, "C66": 13.1, "C15": 8.0, "C25": -5.0, "C35": -6.4, "C46": -1.6}, "density_g_per_cm3": 2.15, "hydrostatic_bulk_modulus_GPa": 27.7, "bulk_modulus_bounds_GPa": [27.7, 29.1], "shear_modulus_bounds_GPa": [12.7, 14.8], "universal_anisotropy_index": 0.9, "bulk_over_shear_modulus": 2.07, "young_moduli_along_x_y_z_GPa": [33.2, 42.0, 26.6], "linear_compressibilities_along_x_y_z_per_TPa": [8.81, 8.42, 18.8], "longitudinal_sound_speed_km_per_s": 4.66, "transverse_sound_speed_km_per_s": 2.53, "mean_sound_speed_km_per_s": 2.82, "debye_temperature_K": 381, "minimum_lattice_thermal_conductivity_W_per_m_K": 1.1}, "measured": ["Measured: density 2.118 g/cm³ (matteuccite, single crystal).", "Measured: density 2100 kg/m³ (298 K).", "Measured: density 2.117 g/cm³ (matteuccite, synthetic)."], "ground_state": {"method": "r²SCAN", "program": "dft", "energy_above_hull_meV_per_atom": 0, "magnetic_order": "none"}, "run_times": {"this_property": ["r²SCAN relaxation in a fixed cell for the elastic constants, 9 runs (20 atoms, 96 k-points): from 14 s (4 steps) to 40 s (8 steps) on 16 vCPUs (AMD EPYC), summing to 4.3 min."]}}